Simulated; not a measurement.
{"formula": "Pb(HF2)F3", "space_group": "C2/c", "property": "effective masses", "method": {"name": "r²SCAN+rVV10 without spin–orbit coupling or phonons, as the bare bands' conductivity masses, averaged over each edge's carriers at 300 K", "program": "The DFT code and BoltzTraP2 26.3.1", "known_error": "We have no test on bands as narrow as its holes', whose masses depend strongly on the functional, and whose real carriers often hop as small polarons, while in our tests the electrons' masses of 12 semiconductors were 8% off HSE06's."}, "notes": ["A carrier's mass is the harmonic mean over directions.", "The distance to the next band is the least at one k-point, among the states within 0.1 eV of the edge.", "Coordinates of k are in the reciprocal axes of the conventional cell.", "The remaining notes are on the crystal's structure and ground state.", "The gap of a halide in r²SCAN+rVV10 is typically 25 to 35% too narrow, by our tests."], "caution": "Some of these results are doubtful; see the notes after them.", "structure": {"cell": {"a": 9.829, "b": 5.229, "c": 8.19, "beta": 124.72}, "sites": [["Pb", "4a", 0, 0, 0], ["H", "4e", 0, 0.3654, 0.25], ["F", "4e", 0, 0.8624, 0.25], ["F", "8f", 0.0631, 0.3518, 0.4176], ["F", "8f", 0.2337, 0.1038, 0.1751]], "relaxed_in": "r²SCAN+rVV10", "starting_structure": "a calculated one from the Alexandria database"}, "values": {"electron_mass_mₑ": 0.73, "electron_masses_by_direction_mₑ": {"at 14° from c": 0.64, "at 14° from the normal to the bc plane": 0.69, "along b": 0.91}, "electron_density_of_states_mass_mₑ": 0.72, "effective_density_of_conduction_states_at_300_K_per_cm3": 1.5e+19, "conduction_bottom_at": "Γ", "distance_to_the_next_conduction_band_eV": 1.94, "hole_mass_mₑ": 8.0, "hole_masses_by_direction_mₑ": {"along b": 4.6, "at 16° from the normal to the bc plane": 7.5, "at 16° from c": 49}, "hole_density_of_states_mass_mₑ": 11, "effective_density_of_valence_states_at_300_K_per_cm3": 8.6e+20, "valence_top_at": "zone-boundary point k = (1, 0, 0)", "distance_to_the_next_valence_band_eV": 0.0}, "ground_state": {"method": "r²SCAN+rVV10", "program": "dft", "energy_above_hull_meV_per_atom": 63, "magnetic_order": "none"}, "notes_on_the_results": {"notes": ["HSE06 puts the valence top at Γ, so the holes' masses may differ from these."]}, "run_times": {"this_property": ["r²SCAN+rVV10 single point with band energies, 5 runs (14 atoms, 60 k-points): from 6 s (bands at 188 k-points) to 24 s (bands at 320 k-points) on 16 vCPUs, summing to 64 s.", "BoltzTraP2, band interpolation and Boltzmann transport (14 atoms, 8 bands, 541 irreducible k-points): 9 s on 4 vCPUs (AMD EPYC).", "Together these used 18 vCPU-minutes."]}}